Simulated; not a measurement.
{"formula": "Cu2Pd3Se4", "space_group": "P2_1/c", "property": "relaxed structure and formation energy", "method": {"name": "r²SCAN", "program": "dft", "known_error": "On compounds other than oxides and halides in our tests, it missed measured formation enthalpies by 0.06 eV per atom and volumes by 1.6% on average. Its competing phases and elements may have used any of our builds. Put on one zero, their energies agreed within 0.13 meV per atom in nine of ten, but about one magnetic run in fifty ended in another state."}, "notes": ["A learned potential took the relaxation's first steps, and DFT finished it. No distortion of lower symmetry was looked for, except any that an order of spins or orbitals brings, so the crystal may be unstable against one.", "The hull is built from a list of measured and predicted phases of these elements, in the same method. Most of those were relaxed by a learned potential and then loosely by DFT, which in a few left the potential's cell as it was.", "In our tests the cohesive energies of 22 transition metals missed by 0.4 eV per atom on average, and a compound carries its elements' errors in proportion.", "The states at the Fermi level are averaged over about 0.1 eV.", "A label such as Pd1 counts that element's sites, in the structure's order.", "The formation energy is relative to fcc Cu, fcc Pd (ferromagnetic in r²SCAN, unlike the real metal; the moments lower that metal by about 10 meV per Pd atom) and trigonal Se.", "Our list of phases has no other structure of this formula, so none was compared.", "r²SCAN puts Cu's and Ag's filled d levels too high, so such a compound's gap is typically 0.6 to 1.1 eV too narrow, and can close."], "structure": {"cell": {"a": 5.698, "b": 9.889, "c": 6.27, "beta": 115}, "sites": [["Cu", "4e", 0.3687, 0.1852, -0.0081], ["Pd", "2a", 0, 0, 0], ["Pd", "4e", 0.2671, 0.6324, 0.0019], ["Se", "4e", 0.0145, 0.6871, 0.2324], ["Se", "4e", 0.4665, 0.55, 0.7387]], "relaxed_in": "r²SCAN", "before_relaxation": {"source": "a calculated one from the Materials Project", "space_group": "P2_1/c", "cell": {"a": 5.722, "b": 9.993, "c": 6.302, "beta": 115.48}, "sites": [["Cu", "4e", 0.3823, 0.1929, 0.0164], ["Pd", "2a", 0, 0, 0], ["Pd", "4e", 0.2603, 0.6284, 0.0009], ["Se", "4e", 0.0133, 0.6871, 0.2344], ["Se", "4e", 0.4702, 0.5552, 0.7398]]}}, "values": {"formation_energy_eV_per_atom": -0.288, "energy_above_hull_meV_per_atom": 26, "cohesive_energy_eV_per_atom": 3.64, "band_gap_eV": 0.0, "states_at_fermi_level_per_eV_per_atom": 0.15, "unenhanced_sommerfeld_coefficient_mJ_per_K2_per_mol_of_atoms": 0.35, "density_g_per_cm3": 7.91, "volume_Å3_per_atom": 17.79, "magnetic_order": "none", "dimensions_of_bonding": 3, "is_polar": false, "nearest_neighbours_Å": {"Cu–Se": 2.4, "Pd–Se": 2.46}, "neighbours": {"Cu": "4 Se at 2.40 to 3.04 Å and 3 Pd (1 at 2.74, 1 at 2.80 and 1 at 3.01 Å) [CuSe₄, with angles of 80 to 135°; 1 more Se at 3.19 Å]", "Pd1": "4 Se (2 at 2.49 and 2 at 2.52 Å), 2 Cu at 2.80 Å and 2 Pd at 3.14 Å", "Pd2": "4 Se at 2.46 to 2.50 Å, 2 Cu at 2.74 and 3.01 Å and 1 Pd at 3.14 Å [PdSe₄, with angles of 83 to 177°]", "Se1": "1 Cu at 2.40 Å and 3 Pd (1 at 2.46, 1 at 2.49 and 1 at 2.52 Å)", "Se2": "3 Cu (1 at 2.43, 1 at 2.72 and 1 at 3.04 Å) and 3 Pd (1 at 2.47, 1 at 2.49 and 1 at 2.50 Å)"}, "shortest_distances_of_other_pairs_Å": {"Cu–Cu": 3.39}, "lowest_mixture_of_other_formulas": [{"formula": "PdSe", "space_group": "P4_2/m", "share_of_atoms": 0.642, "formation_energy_eV_per_atom": -0.389, "structure_is_from": "the Materials Project"}, {"formula": "Cu3Se2", "space_group": "P-42_1m", "share_of_atoms": 0.309, "formation_energy_eV_per_atom": -0.191, "structure_is_from": "the Materials Project"}, {"formula": "PdCu3", "space_group": "P4/mmm", "share_of_atoms": 0.049, "formation_energy_eV_per_atom": -0.102, "structure_is_from": "the Materials Project"}], "energy_above_that_mixture_meV_per_atom": 26}, "measured": ["Measured: density 8.02 g/cm³ (jagueite, natural, slightly Ag-bearing, X-ray density)."], "notes_on_the_results": {"notes": ["Through its 4 Se, Cu shares an edge with 1 Cu, and corners with 4 Cu (Cu–Se–Cu 76 to 174°) and 12 Pd. Through its 4 Se, Pd1 shares corners with 8 Cu and 8 Pd (Pd–Se–Pd 78 to 117°). Through its 4 Se, Pd2 shares an edge with 1 Pd, and corners with 8 Cu and 6 Pd (Pd–Se–Pd 78 to 117°).", "No lower state came from starting with parallel spins.", "It has no gap, as the valence and conduction bands overlap, by at least 0.27 eV."]}, "run_times": {"relaxation_and_ground_state": ["The learned potential PET-MAD, first guess at the structure, which DFT may not use (18 atoms): 14 s on 4 vCPUs (AMD EPYC).", "r²SCAN single point, 3 runs (18 atoms): from 8 s (32 k-points, spin-polarised) to 22 s (288 k-points) on 16 vCPUs (AMD EPYC), summing to 42 s.", "r²SCAN single point, 2 runs (18 atoms, 96 k-points, light settings): 25 s and 1.7 min (spin-polarised) on 4 vCPUs (Intel Xeon).", "r²SCAN relaxation (18 atoms, 120 k-points, 7 steps): 25 s on 16 vCPUs (AMD EPYC).", "r²SCAN single point with band energies (18 atoms, 144 k-points, bands at 218 k-points): 4 s on one H100 GPU.", "r²SCAN single point with band energies, 2 runs (18 atoms, 144 k-points): 64 s (bands at 25 k-points) and 2.4 min (bands at 30 k-points) on 4 vCPUs.", "Together these used 41 vCPU-minutes and 4 s of an H100."]}}